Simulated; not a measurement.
{"formula": "SrFeCoGe2", "space_group": "I-4m2", "property": "plasma frequency and Fermi velocity", "method": {"name": "r²SCAN", "program": "The DFT code and BoltzTraP2 26.3.1", "known_error": "In our tests on 28 metals, its plasma frequencies missed the measured ones by 13% in the median and were mostly too high, most of all in the magnets Fe and FeSn, at 1.7 and 2.6 times the measured."}, "notes": ["BoltzTraP2 interpolated the bands from 207 irreducible k-points. The sums over the Fermi surface are at 300 K, without spin–orbit coupling, averaged over magnetic domains. The plasma frequency is Drude's, unscreened. All electrons are taken to have one mean free path λ, which isn't calculated. Correlations that make electrons heavier are left out.", "These are the figures of the magnetic order that is given, and can change much with that order.", "The remaining notes are on the crystal's structure and ground state.", "r²SCAN puts the magnetic metals Cr, Fe and Co too low in energy beside many of their compounds, so one that has been made can seem unstable, most of all where that element is among its competing phases.", "r²SCAN can give a metal moments that are too large, or that the real one lacks, and can choose the wrong order."], "caution": "The crystal's structure or ground state is in some doubt; see the notes after the results.", "values": {"plasma_frequency_eV": 2.12, "rms_fermi_velocity_1e5_m_per_s": 2.68, "resistivity_times_mean_free_path_1e-16_ohm_m2": 31.8, "lowest_plasma_frequency_eV": 1.8, "highest_plasma_frequency_eV": 2.65, "resistivity_times_mean_free_path_along_best_axis_1e-16_ohm_m2": 22.7, "resistivity_times_mean_free_path_along_worst_axis_1e-16_ohm_m2": 39.7}, "structure": {"cell": {"a": 4.163, "c": 10.591}, "sites": [["Sr", "2a", 0, 0, 0], ["Fe", "2c", 0, 0.5, 0.25], ["Co", "2d", 0, 0.5, 0.75], ["Ge", "4e", 0, 0, 0.3622]], "relaxed_in": "r²SCAN", "starting_structure": "a calculated one from the Alexandria database"}, "ground_state": {"method": "r²SCAN", "program": "dft", "energy_above_hull_meV_per_atom": 142, "magnetic_order": "antiferromagnetic"}, "notes_on_the_results": {"notes": ["The plasma frequency is 1.80 eV in the ab plane and 2.65 along c, with a root mean square of 2.12. On their own k-mesh, these sums have 0.44 states per eV and atom at the Fermi level.", "The resistivity times λ is 39.7 × 10⁻¹⁶ Ω m² in the ab plane and 22.7 along c, with a harmonic mean of 31.8.", "The remaining notes are on the crystal's structure and ground state.", "In its magnetic order, a distortion strains the crystal by up to 0.7%, which is averaged out in the structure that is given."]}, "run_times": {"this_property": ["r²SCAN single point with band energies, 3 runs (10 atoms, 576 k-points, spin-polarised): from 38 s (bands at 207 k-points) to 69 s (bands at 320 k-points) on 16 vCPUs (AMD EPYC), summing to 2.6 min.", "BoltzTraP2, band interpolation and Boltzmann transport, 2 runs (10 atoms, 10 bands): 4 s (84 irreducible k-points) and 4 s (207 irreducible k-points) on 4 vCPUs (AMD EPYC).", "Together these used 43 vCPU-minutes."]}}